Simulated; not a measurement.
{"formula": "CdZnTe2", "space_group": "P3m1", "property": "large polarons", "method": {"name": "r²SCAN+rVV10, by Fröhlich's model and Feynman's solution of it, from the band masses, the Born charges and the vibrations at Γ, with the response to a field in r²SCAN", "program": "dft", "known_error": "In our tests on six simple semiconductors and halides, the electrons' coupling lay within 20% of the value that follows from measurements in five (listed by Devreese, arXiv:cond-mat/0004497) and was half of it in CuCl (whose measured phonon we took from memory), and holes, edges of d or f bands and compounds of Pb, Bi or Po weren't tested."}, "notes": ["Spin–orbit coupling is left out. Where the edge is made of the p, d or f levels of Te, it can change a mass severalfold, and the other values change with the mass.", "Masses are in electron masses, at the polar phonons' energy from each band edge, and α is the Fröhlich coupling. The model leaves out short-range forces, which can trap a carrier whatever its α.", "The remaining notes are on the crystal's structure and ground state.", "The gap in r²SCAN+rVV10 is typically 20 to 30% too narrow, by our tests.", "With spin–orbit coupling a gap in r²SCAN+rVV10 is usually too narrow, so it needn't be nearer the real one than the gap without."], "caution": "Some of these results are doubtful; see the notes after them.", "values": {"electron_frohlich_coupling": 0.283, "electron_polaron_binding_meV": 6.4, "electron_polaron_mass_m_e": 0.11, "hole_frohlich_coupling": 0.657, "hole_polaron_binding_meV": 15, "hole_polaron_mass_m_e": 0.82, "mean_longitudinal_polar_phonon_meV": 23}, "structure": {"cell": {"a": 4.434, "c": 7.355}, "sites": [["Cd", "1a", 0, 0, 0], ["Zn", "1b", "1/3", "2/3", 0.4924], ["Te", "1a", 0, 0, 0.3819], ["Te", "1b", "1/3", "2/3", 0.8508]], "relaxed_in": "r²SCAN+rVV10", "starting_structure": "a calculated one from the Alexandria database"}, "ground_state": {"method": "r²SCAN+rVV10", "program": "dft", "energy_above_hull_meV_per_atom": 25, "magnetic_order": "none"}, "notes_on_the_results": {"notes": ["ε∞ is 7.53 and ε₀ is 10.2, and 1/ε∞ − 1/ε₀, as a mean over directions, is 0.0351. The longitudinal polar modes that screen most lie at about 23 meV.", "Electrons, at Γ: the conductivity mass is 0.11, and α uses ⟨√m⟩² = 0.11. Summed over the polar modes, α is 0.28, and with a mean phonon of 23 meV the length √(ħ/2mω) is 39.4 Å. The polaron is bound by 6.4 meV, and its mass is 0.11.", "Holes, at Γ: the conductivity mass is 0.72, and α uses ⟨√m⟩² = 0.58, over 2 bands. Summed over the polar modes, α is 0.66, and with a mean phonon of 23 meV the length √(ħ/2mω) is 17.0 Å. The polaron is bound by 15.1 meV, and its mass is 0.82. With the band's anisotropy, the coupling is taken to add to the polaron's mass as α = 0.76 would in a round band. By direction and band, the masses run from about 0.10 to 1.3 or more, so one mass stands for them only roughly.", "With so narrow a calculated gap, ε∞ and a light band's mass can be far off, and the polarons' values with them.", "The remaining notes are on the crystal's structure and ground state.", "Another structure of this formula, one from the Materials Project in space group I-42d, lies 22 meV per atom below the crystal."]}, "run_times": {"this_property": ["r²SCAN+rVV10 finite-difference Γ-point phonons with their ground state (4 atoms, 240 k-points): 27 s on 16 vCPUs (AMD EPYC).", "r²SCAN DFPT permittivity and Born charges with their ground state (4 atoms, 240 k-points, 756-point k-mesh for the density and further k-points of its own for the field's response): 84 s on 4 vCPUs (AMD EPYC).", "r²SCAN+rVV10 single point with band energies (4 atoms, 75 k-points, bands at 56 k-points): 9 s on 4 vCPUs (AMD EPYC).", "Together these used 13 vCPU-minutes."]}}